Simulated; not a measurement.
{"formula": "K3WO(SH)S3", "space_group": "Pmn2_1", "property": "surface energy and band edges", "of": {"face": "(0 0 1)", "terminations": ["H (out of OH), with 2 S at 1.22 Å, K at 1.41 Å, W at 1.49 Å, 2 S at 2.62 Å, 2 K at 3.47 Å, OH at 3.99 Å and 2 S at 5.23 Å beneath it as cut", "O (out of OH), with 2 K at 0.50 Å, 2 S at 1.34 Å, W at 2.47 Å, K at 2.55 Å, 2 S at 2.75 Å, OH at 3.99 Å and 2 K at 4.52 Å beneath it as cut"]}, "method": {"name": "r²SCAN+rVV10 on a slab", "program": "dft"}, "notes": ["The cut shares one plane's atoms unevenly between the two sides, and a face that ends in a whole plane can have very different values.", "The cut breaks 13.3 K–S (3.19 to 3.69 Å) and 1.7 W–O (1.75 Å) bonds per nm², for the two new faces together.", "The slab's two sides differ, so its energy and stress are their means, and any pair of numbers is in the order of the terminations.", "The slab is bare and stoichiometric. A learned potential (PET-OMat) chose its cut.", "The values leave out spin–orbit coupling.", "The remaining notes are on the crystal's structure and ground state.", "The gap in r²SCAN+rVV10 is typically 20 to 30% too narrow, by our tests."], "caution": "Some of these results are doubtful; see the notes after them.", "structure": {"cell": {"a": 9.514, "b": 6.338, "c": 8.037}, "sites": [["K", "2a", 0, -0.0006, 0], ["K", "4b", 0.2285, 0.6079, 0.2557], ["W", "2a", 0, 0.9968, 0.51], ["O", "2a", 0, 0.8681, 0.3176], ["H", "2a", 0, 0.5911, 0.8243], ["S", "2a", 0, 0.3424, 0.4767], ["S", "2a", 0, 0.4964, 0.9744], ["S", "4b", 0.1888, 0.8999, 0.6507]], "relaxed_in": "r²SCAN+rVV10", "starting_structure": "a calculated one from the Materials Project", "slab": {"atoms": 60, "thickness_A": 24.1, "surface_cell": {"a": 6.34, "b": 9.51, "gamma": 90.0}}}, "values": {"mean_surface_energy_J_per_m2": null, "ionisation_energy_eV": null, "electron_affinity_eV": null}, "ground_state": {"method": "r²SCAN+rVV10", "program": "dft", "energy_above_hull_meV_per_atom": 0, "magnetic_order": "none"}, "notes_on_the_results": {"notes": ["As cut, the slab has an electric field inside, from a polar cut or from charge that passes between its sides, and it wasn't relaxed. Another termination of this face needn't have one. Such a field tilts a slab's levels, and makes its energy depend on its thickness. So its figures are unreliable, and none is given as a value."], "on_the_method": {"known_error": "None applies, since it gives no value."}}, "run_times": {"this_property": ["The learned potential PET-OMat, first guess at the structure, which DFT may not use (20 atoms): 14 s on 4 vCPUs (AMD EPYC).", "The learned potential PET-OMat, screening and relaxations of candidate slabs, 2 runs (at most 128 atoms): 1.9 min (1 face) and 6.6 min (13 faces) on 16 vCPUs.", "r²SCAN+rVV10 single point, 7 runs: from 17 s (40 atoms, 16 k-points) to 8.6 min (120 atoms, 27 k-points, cell with vacuum) on 16 vCPUs (AMD EPYC), summing to 15 min.", "r²SCAN+rVV10 single point (20 atoms, 36 k-points): 17 s on 4 vCPUs (AMD EPYC).", "r²SCAN+rVV10 single point with band energies, 2 runs (20 atoms, bands at 1 k-point): 14 s (16 k-points) and 15 s (24 k-points) on 4 vCPUs (AMD EPYC).", "HSE06 single point with band energies (20 atoms, 24 k-points, bands at 1 k-point): 23 s on 16 vCPUs (AMD EPYC).", "Together these used 6.5 vCPU-hours.", "These runs were for 2 cuts of its faces together."]}}